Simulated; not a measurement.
{"formula": "Sr2SmSbO6", "space_group": "P2_1/c", "property": "point defect", "of": {"defect": "Si on Sb's site"}, "method": {"name": "HSE06 supercell at one k-point, with the atoms held where r²SCAN left them after a search in PBEsol, and corrected for its size", "program": "VASP 6.6.1, with our DFT code for the band gap and the permittivities, and pydefect 0.10.1 for the correction", "known_error": "Only two deep acceptors' levels were checked, which were 0.06 and 0.13 eV deeper than measured; it binds localised holes less deeply than our study in r²SCAN, by up to 2 eV in the widest gaps."}, "notes": ["Charges from +3 to −1 were calculated, in a supercell of 80 atoms whose images lie 11.7 Å apart. There, at one mean-value k-point, away from Γ, VASP relaxed 18 defect structures with PBEsol, and then, with r²SCAN, the best at each charge that the defect held. A relaxation stops, often at its first step in the second functional, once it is predicted to gain under 4 meV more in the first or 8 meV in the second, and that gain is counted. One that runs out of steps may have up to 50 meV left. The size correction (after Kumagai and Oba) uses a static permittivity of 15.8 to 18.6 by axis.", "Only the nearest neighbours are listed, so longer bonds may be left out.", "The remaining notes are on the crystal's structure and ground state.", "Sm is calculated as trivalent, with its 4f electrons held in the core, so their moment and levels are left out. Its PAW file is pslibrary's, regenerated with an added f projector that was set by agreement with VASP.", "Sm's empty 4f level may really lie below the conduction band, and narrow the gap.", "The gap in r²SCAN is usually too narrow, unless a real 4f level lies inside it.", "The ground state's values with spin–orbit coupling are our DFT code's without it, plus the changes that VASP finds in r²SCAN, since our DFT code can't add it with our PAW files that hold 4f electrons in the core."], "caution": "Some of these results are doubtful; see the notes after them.", "structure": {"cell": {"a": 5.859, "b": 5.948, "c": 10.159, "beta": 124.89}, "sites": [["Sr", "4e", 0.2602, 0.0388, 0.7503], ["Sm", "2a", 0, 0, 0], ["Sb", "2d", 0.5, 0, 0.5], ["O", "4e", 0.1845, 0.0268, 0.2691], ["O", "4e", 0.2714, 0.6933, 0.0429], ["O", "4e", 0.3582, 0.2276, 0.0473]], "relaxed_in": "r²SCAN", "starting_structure": "a calculated one from the Materials Project"}, "values": {"host_band_gap_eV": 5.63, "stable_charges": null, "transition_levels": [{"charges": "+2/0", "above_valence_band_eV": null, "below_conduction_band_eV": null}, {"charges": "0/-1", "above_valence_band_eV": 1.34, "below_conduction_band_eV": 4.29}]}, "ground_state": {"method": "r²SCAN", "program": "our DFT code", "energy_above_hull_meV_per_atom": 0, "magnetic_order_without_4f_moments": "none"}, "notes_on_the_results": {"notes": ["VASP then ran HSE06 on six of the defect's structures and on the perfect cell, with the atoms held. Those are the states that were stable in r²SCAN or might become so, and the hybrid hasn't tested any other charge. The valence-band top is the perfect cell's highest level, moved by r²SCAN's step from its k-point to the true top, and the gap of 5.6 eV is HSE06's by our DFT code. These values leave out spin–orbit coupling, which hardly changes the ground state's gap. The 4f electrons of Sm are held in the core, so any band edge, level or trapping that they would bring is left out.", "The study in r²SCAN has these doubts. At a charge of +1, but for the move of the valence-band top to HSE06's, holes are bound hardly more deeply than in the perfect crystal, if at all, and may lie on the host. So that charge isn't counted. By this method a hole also traps itself in the perfect crystal, by 0.67 eV, so no more than the rest of its depth binds it to the defect. Whether a charge more positive than 0 is stable isn't known, since that turns on an energy that this method can't give. The hybrid ran only on its structures, so a level beside a charge of +1 isn't settled here either.", "As the Fermi level rises through the gap, the defect's charge seems to go from +2 to 0, then −1. (+2/0) isn't settled, and came out 1.08 eV above the valence-band top and 4.55 eV below the conduction-band bottom. It takes more than one electron at once (negative U), and there the charge +1 lies 0.44 eV higher. (0/−1) lies 1.34 eV above the valence-band top and 4.29 eV below the conduction-band bottom.", "Counting from the valence-band top, the study from r²SCAN's energies, in the same gap, has (+3/+2) at 0.20 eV; (+2/+1) at 0.92 eV; (+1/0) unsettled at 1.03 eV; (0/−1) at 1.63 eV. That study's energy at a charge of 0 isn't plain r²SCAN's, whose self-interaction tends to spread a carrier. The trapped hole's energy is taken from its orbital, as calculated in the same structure without that carrier. Not all of that study's levels are settled.", "At a charge of −1, it has 6 O at 1.85 Å, where Sb had 6 O at 2.00 Å. At a charge of 0, with one unpaired electron and 87% of the atoms' spin on two O, it has 6 O at 1.80 to 1.87 Å, where Sb had 6 O at 2.00 Å. At a charge of +2, with one unpaired electron and 83% of the atoms' spin on four O, it has 6 O at 1.70 to 1.95 Å, where Sb had 6 O at 2.00 Å, and lies 0.3 Å off the site, and two O have formed a bond of 1.49 Å.", "With self-interaction taken out, the study in r²SCAN traps a hole 1.63 eV from the valence-band top, at a charge of 0. Methods can differ by half an eV or more on such a carrier, even on one structure.", "HSE06 often makes so wide a gap too narrow, by a few tenths of an eV or, in the widest, by over 2 eV, so levels may lie further from one edge or both than is given, and one just inside the true gap may be missed.", "The remaining notes are on the crystal's structure and ground state.", "Learned potentials relaxed some other structures of this formula and put them higher, and DFT didn't calculate them, so one may still be lower."]}, "run_times": {"this_property": ["Our DFT code, r²SCAN single point (20 atoms, 36 k-points): 9 s on 4 vCPUs (Intel Xeon).", "Our DFT code, HSE06 single point with band energies (20 atoms, 24 k-points, bands at 3 k-points): 2.2 min on 16 vCPUs (Intel Xeon).", "Our DFT code, r²SCAN single point with band energies (20 atoms, 64 k-points, bands at 4 k-points): 31 s on 4 vCPUs (Intel Xeon).", "Our DFT code, r²SCAN DFPT Γ-point phonons, permittivity and Born charges with their ground state (20 atoms, 36 k-points, 144-point k-mesh for the field's response in a reduced basis): 7.5 min on 16 vCPUs (AMD EPYC).", "pydefect, finite-size charge corrections, 31 runs: 1 to 4 s each on 4 vCPUs, summing to 68 s.", "Its runs, timed or not, include those on the perfect crystal, and the semilocal search for the defect's structures."]}}